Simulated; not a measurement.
{"material": "amorphous Sm₀.₉Si₀.₁O₁.₅₅ on 4H-SiC", "family": "amorphous insulators on GaN and silicon carbide", "design": {"channel": "4H-SiC", "host": "Sm", "guest": "Si", "share": 0.1, "nitrogen": 0}, "what": "one cell of amorphous Sm₀.₉Si₀.₁O₁.₅₅", "formula": "Sm34O59Si4", "method": "Quenched from the melt with the learned potential PET-MAD, which also gave the vibrations, and relaxed with its cell in r²SCAN (our DFT code). The gap with vibrations is from one snapshot, so its difference from the gap at rest is noisy. A gap is at Γ. It passes over one filled level for every 20 anions, and up to as many empty ones that are spread over fewer than ten atoms. The optical permittivity is from r²SCAN in VASP.", "check_against_measurements": {"summary": "Barriers for holes were compared with 18 photoemission values from three groups, mostly of simple oxides on GaN. A change of insulator within one group's values was 0.63 eV off, against 1.03 eV for predicting no change, but among the metal oxides alone it was hardly better than predicting no change. Barriers for electrons failed the same check (1.6 eV off, no better than no change), and oxynitrides, the interface's own dipole and the other properties are unchecked.", "properties": {"barrier for holes": {"bar": "missed, with an error in a change of 0.63 eV, where 0.5 was allowed and predicting no change gives 1.03", "least_change_taken_as_resolved": "0.65 eV"}}, "failed": {"barrier for electrons": "an error in a change of 1.63 eV, against a bar of 0.50 and 1.60 for predicting no change"}}, "caveats": ["The learned potential treated Sm as Y. DFT has Sm with its 4f shell in the core, so the edges leave out any 4f levels.", "The hybrid's gaps of these glasses can miss those of real films by about 2 eV either way. Silica's is 9.9 eV against a measured 8.9 (Afanas'ev and Stesmans, 2000), and MgO's barriers on GaN are 2.3 eV for holes and 0.1 for electrons, against a measured 1.2 and 2.8 (Supardan and colleagues, 2019)."], "caution": "Some of these results are doubtful; see the notes after them.", "quench_ps": 13.8, "partly_crystallised": false, "density_g_cm3": 6.519, "optical_permittivity_zz": 3.681, "gap_ev": {"r2scan": 3.495, "hse06": 4.485, "dielectric_dependent_pbe0": 5.407, "dielectric_dependent_pbe0_with_vibrations": 5.182}, "cations": {"Si": {"anions_around": 4.0, "median_bond_angstrom": 1.63}, "Sm": {"anions_around": 6.353, "median_bond_angstrom": 2.369}}, "largest_force_left_ev_angstrom": 0.05, "structure_from_learned_potential": {"lattice_angstrom": [[11.355, 0.0, 0.0], [0.0, 11.355, 0.0], [0.0, 0.0, 11.355]], "sites_fractional": [["O", 0.714, 0.8576, 0.8026], ["Sm", 0.794, 0.3103, 0.3953], ["O", 0.2223, 0.4031, 0.0954], ["O", 0.1789, 0.9171, 0.923], ["Sm", 0.5441, 0.3046, 0.8588], ["O", 0.688, 0.4058, 0.56], ["O", 0.1817, 0.4521, 0.8444], ["Sm", 0.2887, 0.781, 0.5852], ["O", 0.8713, 0.9004, 0.3971], ["O", 0.7074, 0.1212, 0.1049], ["O", 0.1656, 0.7278, 0.4296], ["O", 0.6882, 0.6055, 0.2962], ["O", 0.4576, 0.3658, 0.5458], ["O", 0.8252, 0.6794, 0.072], ["Sm", 0.1025, 0.0389, 0.0642], ["Sm", 0.8194, 0.2646, 0.0599], ["O", 0.866, 0.1462, 0.3352], ["O", 0.241, 0.9438, 0.6809], ["Sm", 0.6333, 0.0322, 0.7328], ["Sm", 0.0556, 0.2108, 0.3213], ["O", 0.1259, 0.4842, 0.5967], ["O", 0.337, 0.0246, 0.0621], ["Sm", 0.8496, 0.8477, 0.9914], ["Sm", 0.0738, 0.8832, 0.7629], ["Sm", 0.5328, 0.9467, 0.4756], ["O", 0.9209, 0.4451, 0.0382], ["O", 0.0018, 0.2073, 0.1158], ["O", 0.9385, 0.6654, 0.3443], ["O", 0.6926, 0.017, 0.5528], ["O", 0.1985, 0.8495, 0.2002], ["O", 0.6007, 0.2321, 0.4333], ["O", 0.371, 0.0632, 0.4502], ["Sm", 0.3327, 0.2202, 0.0989], ["Si", 0.2924, 0.4692, 0.1996], ["O", 0.3848, 0.8292, 0.4144], ["Sm", 0.0788, 0.3377, 0.9744], ["Sm", 0.3198, 0.0518, 0.8432], ["O", 0.8851, 0.2455, 0.5514], ["O", 0.3876, 0.3753, 0.2509], ["Sm", 0.3064, 0.7143, 0.2912], ["Sm", 0.3207, 0.8235, 0.0176], ["O", 0.6279, 0.6038, 0.805], ["O", 0.0344, 0.0766, 0.6979], ["O", 0.2163, 0.5282, 0.3018], ["O", 0.2936, 0.194, 0.7107], ["Sm", 0.6179, 0.7353, 0.1646], ["Sm", 0.2045, 0.0954, 0.5653], ["O", 0.4619, 0.1301, 0.2234], ["O", 0.6488, 0.8617, 0.3305], ["O", 0.9623, 0.4038, 0.3381], ["Sm", 0.7834, 0.9965, 0.2425], ["Sm", 0.3998, 0.2403, 0.3896], ["Sm", 0.5666, 0.4426, 0.1648], ["O", 0.6121, 0.5737, 0.0506], ["O", 0.5101, 0.1226, 0.8869], ["Sm", 0.5445, 0.0222, 0.0566], ["O", 0.2062, 0.1347, 0.2275], ["Si", 0.5869, 0.3015, 0.5559], ["Sm", 0.0396, 0.8515, 0.3288], ["O", 0.4322, 0.4369, 0.7706], ["Sm", 0.2783, 0.3713, 0.6539], ["O", 0.8949, 0.7226, 0.8209], ["Sm", 0.5171, 0.767, 0.795], ["Sm", 0.8186, 0.3152, 0.7149], ["O", 0.3635, 0.686, 0.894], ["Sm", 0.3482, 0.5082, 0.9328], ["Sm", 0.5623, 0.5405, 0.6471], ["Sm", 0.0735, 0.5443, 0.4266], ["Si", 0.9438, 0.1056, 0.8064], ["Sm", 0.8844, 0.0456, 0.5359], ["Sm", 0.3343, 0.9868, 0.266], ["O", 0.4947, 0.9167, 0.6616], ["O", 0.4372, 0.6726, 0.6329], ["O", 0.4585, 0.3576, 0.0211], ["O", 0.6093, 0.2341, 0.6798], ["Sm", 0.7756, 0.5497, 0.9183], ["O", 0.8123, 0.1083, 0.7517], ["O", 0.7421, 0.709, 0.6149], ["Sm", 0.8613, 0.5385, 0.2046], ["O", 0.9483, 0.9272, 0.152], ["O", 0.9016, 0.876, 0.6534], ["O", 0.9579, 0.0023, 0.9054], ["O", 0.2193, 0.2688, 0.4691], ["Si", 0.8098, 0.7864, 0.7171], ["O", 0.4416, 0.8258, 0.1734], ["O", 0.7402, 0.3732, 0.2055], ["O", 0.954, 0.2378, 0.8597], ["O", 0.3685, 0.578, 0.144], ["Sm", 0.054, 0.5657, 0.7511], ["O", 0.0767, 0.0321, 0.4283], ["O", 0.1404, 0.7227, 0.6975], ["Sm", 0.7716, 0.7395, 0.4231], ["O", 0.4647, 0.9013, 0.9167], ["O", 0.7208, 0.3495, 0.9036], ["O", 0.6905, 0.8907, 0.0814], ["O", 0.8853, 0.4816, 0.7648], ["O", 0.2023, 0.1817, 0.9576]]}, "structure_after_r2scan": {"lattice_angstrom": [[11.497, -0.161, -0.033], [-0.161, 11.855, -0.205], [-0.033, -0.205, 11.534]], "sites_fractional": [["O", 0.7125, 0.8572, 0.7977], ["Sm", 0.7964, 0.3103, 0.3979], ["O", 0.2335, 0.41, 0.0965], ["O", 0.1636, 0.9184, 0.9171], ["Sm", 0.5467, 0.2998, 0.8605], ["O", 0.694, 0.392, 0.5675], ["O", 0.1951, 0.4524, 0.8473], ["Sm", 0.3004, 0.7865, 0.5825], ["O", 0.8667, 0.9042, 0.391], ["O", 0.7075, 0.116, 0.1], ["O", 0.1676, 0.7343, 0.4234], ["O", 0.682, 0.6087, 0.2951], ["O", 0.4657, 0.3579, 0.5523], ["O", 0.8298, 0.6814, 0.0721], ["Sm", 0.0959, 0.0477, 0.0616], ["Sm", 0.8189, 0.2647, 0.0615], ["O", 0.865, 0.1472, 0.3349], ["O", 0.2379, 0.9454, 0.6785], ["Sm", 0.629, 0.0264, 0.7341], ["Sm", 0.0583, 0.2178, 0.3302], ["O", 0.1305, 0.4828, 0.6007], ["O", 0.3226, 0.0257, 0.0601], ["Sm", 0.8488, 0.8464, 0.9865], ["Sm", 0.0643, 0.8797, 0.7512], ["Sm", 0.5318, 0.9578, 0.4625], ["O", 0.9241, 0.447, 0.0426], ["O", 0.0029, 0.215, 0.118], ["O", 0.934, 0.6708, 0.3538], ["O", 0.6927, 0.0128, 0.5538], ["O", 0.1922, 0.8442, 0.1921], ["O", 0.6001, 0.2223, 0.44], ["O", 0.3638, 0.0638, 0.4501], ["Sm", 0.3382, 0.223, 0.0992], ["Si", 0.2992, 0.4691, 0.208], ["O", 0.388, 0.8305, 0.4082], ["Sm", 0.0823, 0.3429, 0.9764], ["Sm", 0.3126, 0.0543, 0.8434], ["O", 0.9002, 0.2445, 0.5481], ["O", 0.3841, 0.3745, 0.2585], ["Sm", 0.3042, 0.7179, 0.2825], ["Sm", 0.3049, 0.8282, 0.009], ["O", 0.6277, 0.6065, 0.8126], ["O", 0.0303, 0.0708, 0.6978], ["O", 0.2178, 0.5289, 0.3027], ["O", 0.2949, 0.1969, 0.7144], ["Sm", 0.6086, 0.7352, 0.1601], ["Sm", 0.2019, 0.0952, 0.5668], ["O", 0.4613, 0.1238, 0.2241], ["O", 0.6461, 0.8605, 0.3236], ["O", 0.9625, 0.4121, 0.3442], ["Sm", 0.782, 0.9965, 0.2377], ["Sm", 0.3977, 0.2389, 0.3917], ["Sm", 0.57, 0.4499, 0.1816], ["O", 0.616, 0.5645, 0.0524], ["O", 0.5039, 0.1222, 0.8931], ["Sm", 0.5382, 0.0164, 0.0572], ["O", 0.2089, 0.1453, 0.2316], ["Si", 0.5898, 0.2928, 0.5617], ["Sm", 0.0362, 0.8511, 0.3253], ["O", 0.4432, 0.435, 0.7755], ["Sm", 0.2824, 0.3716, 0.6604], ["O", 0.8913, 0.7298, 0.8123], ["Sm", 0.5164, 0.7648, 0.7932], ["Sm", 0.8277, 0.3127, 0.7157], ["O", 0.3685, 0.6838, 0.904], ["Sm", 0.3671, 0.5076, 0.9425], ["Sm", 0.5706, 0.5394, 0.647], ["Sm", 0.0759, 0.5541, 0.4346], ["Si", 0.942, 0.1043, 0.805], ["Sm", 0.8836, 0.0473, 0.5343], ["Sm", 0.3218, 0.9901, 0.2635], ["O", 0.4922, 0.9053, 0.6463], ["O", 0.4345, 0.6624, 0.6358], ["O", 0.4686, 0.3565, 0.0291], ["O", 0.6095, 0.2246, 0.679], ["Sm", 0.779, 0.5476, 0.9205], ["O", 0.8138, 0.1069, 0.7457], ["O", 0.7284, 0.7008, 0.6201], ["Sm", 0.8612, 0.5425, 0.2085], ["O", 0.9457, 0.931, 0.1485], ["O", 0.8875, 0.8652, 0.6384], ["O", 0.9506, 0.0096, 0.9027], ["O", 0.2194, 0.2667, 0.4752], ["Si", 0.8027, 0.7834, 0.7136], ["O", 0.4368, 0.8376, 0.1618], ["O", 0.7436, 0.3744, 0.2105], ["O", 0.959, 0.2331, 0.8573], ["O", 0.3872, 0.5703, 0.1625], ["Sm", 0.0694, 0.5671, 0.7577], ["O", 0.0764, 0.0316, 0.4203], ["O", 0.1389, 0.7234, 0.6831], ["Sm", 0.7658, 0.7475, 0.4286], ["O", 0.4496, 0.9076, 0.9023], ["O", 0.7282, 0.3478, 0.9005], ["O", 0.684, 0.8842, 0.0728], ["O", 0.8974, 0.4809, 0.7697], ["O", 0.2011, 0.1851, 0.9594]]}, "notes_on_the_results": {"known_limit": "Against 12 measured cases on GaN and SiC, ten of this method's conduction edges were within about 0.8 eV, as often high as low. MgO's was about 3 eV too low, and that of an oxide of Al and Ti 1.5 eV too high. So a change in the barrier for electrons between insulators was no better than predicting none. Where our DFT code holds a lanthanide's 4f shell in the core, it uses pslibrary's PAW files with an added f projector. That projector was set by agreement with VASP, so a repeat in VASP isn't wholly independent. "}, "run_times": ["r²SCAN and HSE06 on the channel's crystal in our DFT code (8 atoms): 8 s on 16 vCPUs (Intel Xeon).", "melt, quench and vibrations of the glass with PET-MAD, 6 runs (97 atoms): 747 to 2,359 s each on 4 vCPUs (AMD EPYC, Intel Xeon).", "r²SCAN relaxation of the glass in our DFT code, 6 runs (97 atoms): 131 to 551 s each on 16 vCPUs (AMD EPYC, Intel Xeon).", "levels of the glass in our DFT code, once with HSE06 and twice with dielectric-dependent PBE0, 6 runs (97 atoms): 190 to 382 s each on 16 vCPUs (AMD EPYC).", "melt and quench of the insulator on the channel with PET-MAD, 10 runs (272 atoms): 1,001 to 2,821 s each on 16 vCPUs (AMD EPYC).", "r²SCAN relaxation of the stack in our DFT code, 10 runs (368 atoms): 219 to 696 s each on 16 vCPUs (AMD EPYC, Intel Xeon)."]}